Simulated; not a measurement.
{"formula": "Cu2Ga2Te3S", "space_group": "C2", "property": "spin–orbit splittings at the band edges", "method": {"name": "r²SCAN with spin–orbit coupling", "program": "dft", "known_error": "In our tests on 11 semiconductors with no atom heavier than tellurium, r²SCAN's split-off energies were typically 5% under the measured ones (in Carrier and Wei, arXiv:cond-mat/0403409), while its gaps are usually too narrow, and its spin splittings have had only one test against measurement (Sakano et al., arXiv:1205.3005)."}, "notes": ["The bands, and so the gap, were made self-consistent with spin–orbit coupling, with no atom moved.", "Coordinates of k are in the reciprocal axes of the conventional cell.", "The remaining notes are on the crystal's structure and ground state.", "r²SCAN+rVV10 puts Cu's and Ag's filled d levels too high, so such a compound's gap is typically 0.6 to 1.1 eV too narrow, and can close."], "caution": "Some of these results are doubtful; see the notes after them.", "structure": {"cell": {"a": 12.885, "b": 5.837, "c": 5.816, "beta": 116.17}, "sites": [["Cu", "4c", 0.113, 0, 0.8357], ["Ga", "4c", 0.1194, 0.4545, 0.3866], ["Te", "2a", 0, 0.7312, 0], ["Te", "4c", 0.2495, 0.7221, 0.7656], ["S", "2b", 0, 0.2252, 0.5]], "relaxed_in": "r²SCAN+rVV10", "starting_structure": "a calculated one, made by putting other elements into a structure from the Materials Project or the Crystallography Open Database and relaxing it with the learned potential PET-OMat"}, "values": {"r²SCAN_gap_without_the_coupling_eV": 0.83, "r²SCAN_gap_with_the_coupling_eV": 0.73, "valence_top_at": "near k = (0.01, 0, 0.01)", "conduction_bottom_at": "near k = (0.01, 0, 0.01)", "valence_split_off_energy_eV": 0.39, "valence_spin_splitting_meV": 11, "valence_spin_splitting_coefficient_α_eV_Å": 0.55, "conduction_spin_splitting_meV": 16, "conduction_spin_splitting_coefficient_α_eV_Å": 0.82}, "ground_state": {"method": "r²SCAN+rVV10", "program": "dft", "energy_above_hull_meV_per_atom": 29, "magnetic_order": "none"}, "notes_on_the_results": {"notes": ["r²SCAN's gap with the coupling, 0.73 eV, is well under HSE06's with spin–orbit coupling, 1.32, which can make the spin splittings many times too large.", "Without the coupling, the valence edge at Γ has three levels within 138 meV. With it, the second pair of levels there lies 76 meV lower than the first, and the third 437 meV lower. That fits one threefold level which the crystal field has split, with a split-off energy of 388 meV, though the levels' orbitals weren't examined.", "Without the coupling, the conduction edge isn't a threefold level that lies clear of the other bands, so it gets no split-off energy.", "Spins at the valence edge: the band's two branches lie 11 meV apart. The edge lies 0.010 Å⁻¹ from Γ, where time reversal makes them meet, and 2.3 meV higher than the band there. Near Γ they part by 2αk, with a linear coefficient α of 0.55 eV Å roughly along [1 0 3], 0.31 roughly along [2 0 −3], and 0.09 at right angles to both. The spins mix Rashba's pattern with a radial one. Their component along any one axis makes up at most 78% of their squared length, with each direction of k weighted by its splitting squared. By the same measure, Rashba's pattern makes up 84%. But the spin–orbit field that splits the branches keeps less to one axis than the spins do, since they follow it more fully along some axes than along others. The field's share, which is the largest α² over the sum of α² along α's three principal axes, is 74%, and counts as the overall share.", "Spins at the conduction edge: the band's two branches lie 16 meV apart. The edge lies 0.010 Å⁻¹ from Γ, where time reversal makes them meet, and 4.5 meV lower than the band there. Near Γ they part by 2αk, with a linear coefficient α of 0.82 eV Å roughly along [2 0 3], 0.53 roughly along [0 0 1], and next to nothing at right angles to both. The spins circle round the point at right angles to k, in Rashba's pattern. Their component along any one axis makes up at most 70% of their squared length, with each direction of k weighted by its splitting squared. By the same measure, Rashba's pattern makes up 96%."]}, "run_times": {"this_property": ["r²SCAN single point, 2 runs (8 atoms): 10 s (48 k-points) and 20 s (200 k-points) on 4 vCPUs (AMD EPYC).", "r²SCAN single point with band energies (8 atoms, 135 k-points, bands at 179 k-points): 17 s on 16 vCPUs (AMD EPYC).", "r²SCAN single point with band energies (8 atoms, 135 k-points, bands at 5 k-points): 18 s on 4 vCPUs (AMD EPYC).", "r²SCAN+SOC single point with band energies (8 atoms, 75 k-points, with a search for the band edges over many further k-points): 46 s on 16 vCPUs (Intel Xeon).", "Together these used 20 vCPU-minutes."]}}